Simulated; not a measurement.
{"material": "amorphous Co₅₉B₂₆Fe₁₅", "nominal_atomic_percent": {"B": 26.0, "Co": 59.0, "Fe": 15.0}, "how_its_cells_were_made": "The learned potential PET-OMat-S 1.0 cooled 4 melts of about 100 atoms (starting temperature 2500 to 2700 K) at 68 to 74 K/ps, with its pressure corrected to DFT's, to 45% of their starting temperature, and then to 300 K in a few ps. VASP, in r²SCAN at one k-point, with collinear spin from a ferromagnetic start, then relaxed each glass's atoms and volume at 0 K. So fast a quench leaves more disorder than a real glass has, and the composition may really crystallise or unmix.", "cell": "Number 3 of 4. One cell's values scatter about the glass's.", "atoms_in_the_cell": {"B": 26, "Co": 58, "Fe": 15}, "structure": {"method": "A learned potential's quench, relaxed in r²SCAN by VASP.", "cubic_cell_side_angstrom": 9.804, "positions_angstrom": {"B": [[3.47, 1.0, 2.39], [5.73, 7.38, 1.85], [5.24, 4.56, 6.47], [4.36, 8.43, 4.17], [0.59, 9.45, 3.37], [0.05, 0.1, 9.3], [7.34, 8.28, 8.94], [5.19, 3.31, 3.72], [7.87, 6.01, 4.11], [2.45, 2.27, 8.18], [9.58, 1.28, 1.06], [2.43, 5.65, 3.47], [1.09, 8.46, 4.68], [9.46, 4.09, 7.87], [2.2, 7.28, 7.14], [1.07, 7.16, 0.61], [8.54, 6.69, 5.65], [7.79, 4.53, 1.3], [4.65, 0.66, 6.69], [6.76, 0.55, 2.15], [3.91, 0.21, 0.76], [1.57, 2.81, 4.79], [2.08, 3.42, 1.41], [4.65, 6.92, 4.98], [6.55, 3.62, 2.53], [7.75, 2.88, 5.3]], "Co": [[7.93, 0.12, 0.29], [2.15, 4.61, 5.29], [4.0, 6.88, 2.84], [7.24, 1.98, 8.59], [8.73, 0.55, 2.75], [0.01, 3.47, 1.21], [7.22, 6.42, 0.18], [6.45, 6.14, 5.95], [1.37, 7.37, 2.77], [2.36, 6.25, 8.91], [6.5, 5.62, 2.37], [3.69, 4.35, 9.58], [5.23, 1.98, 2.33], [7.04, 3.78, 6.96], [7.73, 2.35, 1.34], [1.2, 4.06, 3.16], [6.84, 9.5, 4.13], [3.55, 2.27, 0.67], [1.55, 0.83, 4.88], [3.07, 1.85, 6.3], [0.46, 9.08, 1.35], [5.7, 5.02, 8.4], [6.02, 7.23, 7.98], [7.05, 1.99, 3.78], [7.56, 8.36, 6.28], [2.68, 9.21, 3.36], [2.8, 9.12, 6.32], [6.07, 9.7, 8.02], [9.2, 7.85, 9.39], [8.57, 9.73, 7.76], [8.85, 7.99, 4.01], [6.66, 4.33, 4.54], [5.25, 8.59, 5.99], [4.31, 5.0, 4.63], [5.12, 2.75, 5.63], [7.52, 8.28, 1.92], [9.79, 5.56, 9.56], [7.97, 4.09, 9.2], [4.02, 6.33, 6.8], [1.36, 1.55, 2.47], [8.58, 4.3, 3.17], [0.99, 5.56, 7.14], [2.56, 7.1, 4.98], [3.26, 2.63, 3.72], [0.31, 7.89, 6.46], [8.83, 2.09, 6.72], [1.59, 8.59, 8.71], [9.54, 2.15, 8.96], [3.56, 0.58, 8.49], [1.51, 3.81, 9.14], [1.09, 0.7, 7.42], [4.96, 9.26, 2.39], [1.06, 3.07, 6.8], [6.27, 7.36, 3.92], [5.83, 3.67, 0.54], [2.1, 5.52, 1.38], [5.56, 8.56, 0.2], [9.48, 2.37, 4.23]], "Fe": [[5.7, 1.13, 0.26], [9.13, 6.34, 1.94], [4.07, 4.39, 2.19], [1.75, 1.04, 0.14], [4.65, 6.28, 0.42], [9.13, 0.2, 5.28], [4.55, 0.72, 4.5], [8.96, 4.54, 5.72], [6.75, 1.07, 6.14], [4.99, 2.54, 8.05], [3.28, 4.16, 7.31], [2.95, 8.2, 0.94], [0.39, 6.06, 4.42], [8.24, 6.1, 7.72], [3.91, 8.07, 8.33]]}}, "density": {"method": "The volume that VASP's r²SCAN gave after the learned potential's quench.", "known_error": "Against 31 measured amorphous metals it was 3% high on average, and its root-mean-square error in a change was 9%.", "g_per_cm3": 8.0}}